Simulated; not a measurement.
{"formula": "Ba2OSe", "space_group": "P4/nmm", "property": "refractive index and optical absorption", "method": {"name": "r²SCAN+rVV10 by independent particles, moved to HSE06's gap, without excitons, local fields, phonons or spin–orbit coupling", "program": "dft", "known_error": "In our tests on 54 crystals with direct gaps over 1.2 eV, it missed the refractive index measured below the gap by 3% on average, while Abbe numbers were about a quarter too high, and absorption near the edge was often only half the measured."}, "notes": ["The onsets share the error of HSE06's gap. In our tests on 150 semiconductors to which it gave 1 to 4 eV, HSE06 missed the measured gap by 0.3 eV on average, and was up to about 1 eV too narrow in ionic ones.", "The remaining notes are on the crystal's structure and ground state.", "The gap in r²SCAN+rVV10 is typically 20 to 30% too narrow, by our tests."], "caution": "Some of these results are doubtful; see the notes after them.", "values": {"refractive_index_at_long_wavelengths": 2.11, "electronic_permittivity": 4.45, "refractive_index_at_589_nm": 2.2, "refractive_index_at_589_nm_by_polarisation": {"across c": 2.22, "along c": 2.17}, "birefringence_at_long_wavelengths": 0.03, "birefringence_at_589_nm": 0.048, "abbe_number": 15, "onset_of_direct_absorption_at_1_per_μm_eV": 3.24, "onset_above_band_gap_eV": 0.21, "onset_of_direct_absorption_at_10_per_μm_eV": 3.98, "direct_absorption_at_589_nm_per_μm": 0, "efficiency_of_an_ideal_solar_cell_0.5_μm_thick_by_direct_absorption_percent": 2.4}, "structure": {"origin_choice": 2, "cell": {"a": 4.903, "c": 9.677}, "sites": [["Ba", "2a", 0.75, 0.25, 0], ["Ba", "2c", 0.25, 0.25, 0.3445], ["O", "2c", 0.25, 0.25, 0.0948], ["Se", "2c", 0.25, 0.25, 0.6996]], "relaxed_in": "r²SCAN+rVV10", "starting_structure": "a calculated one from the Alexandria database"}, "ground_state": {"method": "r²SCAN+rVV10", "program": "dft", "energy_above_hull_meV_per_atom": 29, "magnetic_order": "none"}, "notes_on_the_results": {"notes": ["Every transition is moved up by 0.61 eV, which makes the least direct gap 3.03 eV, as in HSE06. That is also its band gap.", "The transition across r²SCAN+rVV10's least direct gap, at Γ, is forbidden or nearly so: its Kane energy 2|p|²/m is under 0.01 eV. The first transition at that point whose mean Kane energy is 1 eV or more lies 0.19 eV higher.", "Some polarisation reaches 1 per μm at 3.23 eV, and at 3.79 eV all of them do, a spread of 0.56 eV. By axis, it is first reached at 3.23 eV across c and 3.79 eV along c.", "Up to 10 eV, the mean ε₂, smoothed, has peaks of 6.6 at 6.0 eV and 5.1 at 8.1 eV.", "Sunlight (AM1.5G) offers 1.7 mA/cm² above the band gap of 3.03 eV, of which a film 500 nm thick on a mirror, with no reflection at its front, absorbs 1.0. With only the radiative loss of a perfect absorber with that gap, a film's efficiency would be 2.4%.", "Spin–orbit coupling, which is left out, narrows the band gap by 0.06 eV, and may move the onsets by as much."]}, "run_times": {"this_property": ["HSE06 single point with band energies (8 atoms, 75 k-points, bands at 4 k-points): 21 s on 16 vCPUs (AMD EPYC).", "r²SCAN+rVV10 single point with independent-particle optics, 2 runs (8 atoms, 64 k-points): 14 s (1 k-point for the optics, 36 empty bands) and 3.9 min (62 empty bands) on 4 vCPUs (AMD EPYC).", "Together these used 22 vCPU-minutes."]}}